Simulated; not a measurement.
{"formula": "K2MnPo2", "space_group": "Ibam", "property": "effective masses", "method": {"name": "r²SCAN+rVV10 without spin–orbit coupling or phonons, as the bare bands' conductivity masses, averaged over each edge's carriers at 300 K", "program": "The DFT code and BoltzTraP2 26.3.1"}, "notes": ["A carrier's mass is the harmonic mean over directions.", "The distance to the next band is the least at one k-point, among the states within 0.1 eV of the edge.", "Spin–orbit coupling on its heavy atoms can change the masses markedly.", "The moments are held in their order, which a real crystal may have lost at 300 K. Another order, even of nearly the same energy, can halve or double a heavy mass.", "Coordinates of k are in the reciprocal axes of the conventional cell.", "The remaining notes are on the crystal's structure and ground state.", "Nearly all the compounds of Po from which the hull is built are copies of like elements' compounds, so a missing competing phase is likelier than usual.", "Without spin–orbit coupling, the gap in r²SCAN+rVV10 of a compound of Pb, Bi or Po can be far wider than the real one, as it is in PbTe and Bi₂Te₃.", "With spin–orbit coupling a gap in r²SCAN+rVV10 is usually too narrow, so it needn't be nearer the real one than the gap without.", "r²SCAN+rVV10 can choose the wrong magnetic order, or give one to a crystal that really has none."], "caution": "Some of these results are doubtful; see the notes after them.", "values": {"electron_mass_mₑ": 0.3, "electron_masses_by_direction_mₑ": {"along a": 0.29, "along c": 0.31, "along b": 0.31}, "electron_density_of_states_mass_mₑ": 0.29, "effective_density_of_conduction_states_at_300_K_per_cm3": 3.8e+18, "conduction_bottom_at": "Γ", "distance_to_the_next_conduction_band_of_its_spin_eV": 0.5, "hole_mass_mₑ": 4.0, "hole_masses_by_direction_mₑ": {"along c": 1.8, "along a": 9.2, "along b": 11}, "hole_density_of_states_mass_mₑ": 6.2, "effective_density_of_valence_states_at_300_K_per_cm3": 3.9e+20, "valence_top_at": "near k = (0, 0, 0.42)", "distance_to_the_next_valence_band_of_its_spin_eV": 0.0}, "structure": {"cell": {"a": 7.542, "b": 14.42, "c": 6.973}, "sites": [["K", "8j", 0.1792, 0.3591, 0], ["Mn", "4a", 0, 0, 0.25], ["Po", "8j", 0.2028, 0.1114, 0]], "relaxed_in": "r²SCAN+rVV10", "starting_structure": "a guess, made by putting other elements into another crystal's structure, with its cell estimated from like compounds, by learned potentials and a fit to DFT's volumes"}, "ground_state": {"method": "r²SCAN+rVV10", "program": "dft", "energy_above_hull_meV_per_atom": 0, "magnetic_order": "antiferromagnetic"}, "notes_on_the_results": {"on_the_method": {"known_error": "We have no test on magnets or on bands as narrow as its holes', whose masses depend strongly on the functional, and whose real carriers often hop as small polarons."}}, "run_times": {"this_property": ["r²SCAN+rVV10 single point with band energies, 7 runs (10 atoms, 120 k-points, spin-polarised): from 65 s (bands at 30 k-points) to 6.5 min (bands at 248 k-points) on 16 vCPUs (Intel Xeon), summing to 20 min.", "BoltzTraP2, band interpolation and Boltzmann transport (10 atoms, 10 bands, 469 irreducible k-points): 12 s on 4 vCPUs (AMD EPYC).", "Together these used 5.4 vCPU-hours."]}}